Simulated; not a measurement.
{"formula": "IrSb3", "space_group": "Im-3", "property": "relaxed structure and ground state", "method": {"name": "B3LYP", "program": "dft", "in_general": "The crystal is relaxed with density functional theory in a plane-wave PAW code, using B3LYP, a hybrid functional that was fitted to molecules, with a fifth of exact exchange, with spin. DFT starts from a learned potential's guess (PET-MAD or PET-OMat) where that lies near the starting structure, and from the starting structure too where the guess goes far. A few collinear magnetic orders are tried wherever a moment survives, and the relaxation keeps the starting symmetry unless such an order lowers it. All this is at 0 K, for perfectly ordered crystals, without zero-point energy, spin–orbit coupling, a Hubbard U or long-range dispersion forces. Here r²SCAN relaxes each crystal first and searches its magnetic orders. B3LYP then relaxes it again on a coarser k-mesh, and its energy is corrected to the usual mesh by the change that r²SCAN shows between the two. In HSE06, where we tested it, that leaves an error of about 2 meV per atom in an insulator, and up to 20 in a metal. Where both functionals give a crystal no moments and a gap of over 0.15 eV, and r²SCAN shows that the coarser mesh displaces its structure, that is corrected in the same way."}, "structure": {"cell": {"a": 9.436}, "sites": [["Ir", "8c", 0.25, 0.25, 0.25], ["Sb", "24g", 0, 0.1526, 0.3401]], "relaxed_in": "B3LYP", "starting_structure": "a measured one from the Crystallography Open Database", "before_relaxation": {"space_group": "Im-3", "cell": {"a": 9.249}, "sites": [["Ir", "8c", 0.25, 0.25, 0.25], ["Sb", "24g", 0, 0.157, 0.343]]}}, "values": {"volume_Å3_per_atom": 26.26, "density_g_per_cm3": 8.81, "band_gap_eV": 0.69, "least_direct_gap_eV": 0.69, "magnetic_order": "none"}, "measured": ["Measured at an unlisted temperature: a = 9.249 Å (Kjekshus and Pedersen, Acta Crystallographica 14, 1065, 1961; COD 2310426). The relaxed volume is 6.2% larger. In the measured cell, the relaxed fractional coordinates put every atom within 0.05 Å of its measured place."], "notes_on_the_results": {"notes": ["Relaxed IrSb₃: space group Im-3, 16 atoms in the primitive cell, 26.26 Å³ per atom, 8.81 g/cm³", "Neighbours: Ir has 6 Sb at 2.67 Å [octahedron, angles 85 to 95°]. Sb has 2 Ir at 2.67 Å and 2 Sb at 2.88 and 3.02 Å.", "Elemental Sb couldn't be calculated in B3LYP, so there is no formation energy.", "Magnetism: no moments. No lower state with moments came from a search in r²SCAN, or from a start with high spins in B3LYP.", "r²SCAN had relaxed the crystal to 25.35 Å³ per atom.", "Band gap (B3LYP): 0.69 eV, direct, at Γ. On this structure r²SCAN's gap is 0.19 eV, and direct."]}, "run_times": {"this_calculation": ["r²SCAN single point, 9 runs (16 atoms): from 5 s (3×3×3 k-mesh, light settings) to 22 s (128 k-points) on 4 vCPUs, summing to 1.7 min.", "r²SCAN relaxation (16 atoms, 4×4×4 k-mesh, 5 steps): 4 s on 16 vCPUs (AMD EPYC).", "B3LYP single point, 3 runs (16 atoms): from 29 s (3×3×3 k-mesh) to 56 s (3×3×3 k-mesh, spin-polarised) on 16 vCPUs (Intel Xeon), summing to 2.1 min.", "B3LYP single point (16 atoms, 3×3×3 k-mesh, spin-polarised): 2.6 min on 16 vCPUs (Intel Xeon).", "B3LYP relaxation, 2 runs (16 atoms, 5 steps): 94 s (3×3×3 k-mesh) and 2.0 min (32 k-points) on 16 vCPUs (Intel Xeon).", "r²SCAN single point with band energies, 3 runs (16 atoms, 4×4×4 k-mesh): from 8 s (bands at 2 k-points) to 32 s (bands at 23 k-points) on 4 vCPUs, summing to 50 s.", "B3LYP single point with band energies (16 atoms, 32 k-points, bands at 2 k-points): 46 s on 16 vCPUs (AMD EPYC).", "Together these used 2.6 vCPU-hours."]}}